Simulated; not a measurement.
{"formula": "InGaP2", "space_group": "P-4m2", "property": "point defect", "of": {"defect": "Sn on In's site"}, "method": {"name": "r²SCAN supercell at one k-point, searched from several starting structures in PBEsol, corrected for its size, and set against HSE06's band edges, with the energies of the states that are stable or nearly so from a larger supercell of 96 atoms", "program": "VASP 6.6.1, with our DFT code for the band edges and the permittivity, and pydefect 0.10.1 for the correction", "known_error": "Twenty donors' levels were 0.15 eV from measured ones on average, but the seven deeper than 0.1 eV were 0.4 off and the worst 1.4; formation energies were 0.5 eV off for Schottky and Frenkel pairs, nearly all in halides, and a like calculation of neutral oxygen vacancies was 0.8 eV off; those tests had no larger supercell."}, "notes": ["Charges from +1 to −1 were calculated, in a supercell of 48 atoms whose images lie 10.6 Å apart. There, at one mean-value k-point, away from Γ, VASP relaxed nine defect structures with PBEsol, and then, with r²SCAN, the best at each charge that the defect held. A relaxation stops, often at its first step in the second functional, once it is predicted to gain under 4 meV more in the first or 8 meV in the second, and that gain is counted. One that runs out of steps may have up to 50 meV left. The size correction (after Kumagai and Oba) uses a static permittivity of 12.2 to 12.3 by axis.", "A DX centre isn't ruled out, since the search has missed that deep state of charge −1 in other such donors. Only the nearest neighbours are listed, so longer bonds may be left out.", "The remaining notes are on the crystal's structure and ground state.", "The gap in r²SCAN is typically 20 to 30% too narrow, by our tests."], "caution": "The crystal's structure or ground state is in some doubt; see the notes after the results.", "values": {"host_band_gap_eV": 1.75, "stable_charges": [1, 0], "transition_levels": [{"charges": "+1/0", "above_valence_band_eV": 1.74, "below_conduction_band_eV": 0.01, "kind": "shallow donor"}], "formation_energy_with_fermi_level_at_valence_band_top_eV": {"+1": -0.8, "0": 0.94, "-1": 3.2}, "formation_energy_with_fermi_level_in_mid_gap_eV": 0.08, "growth_for_these_energies": {"favours_the_defect": "most", "chemical_potentials_from_elements_at_0_K_eV": {"Sn": 0.0, "In": -0.65}, "in_equilibrium_with": ["the phases into which the crystal would decompose, in its place", "solid GaP from the Materials Project", "solid SnP from our own calculations"]}}, "structure": {"cell": {"a": 4.002, "c": 5.718}, "sites": [["In", "1a", 0, 0, 0], ["Ga", "1c", 0.5, 0.5, 0.5], ["P", "2g", 0, 0.5, 0.2714]], "relaxed_in": "r²SCAN", "starting_structure": "an ordered model of a disordered alloy, made by putting other elements into a structure from the Materials Project or the Crystallography Open Database and relaxing it with the learned potential PET-OMat"}, "ground_state": {"method": "r²SCAN", "program": "our DFT code", "energy_above_hull_meV_per_atom": 29, "magnetic_order": "none"}, "notes_on_the_results": {"notes": ["Aligned by the mean electrostatic potential, HSE06's valence-band top lies 0.25 eV below r²SCAN's, and its conduction-band bottom 0.15 eV above r²SCAN's, whose gap is 1.35 eV with the supercell's settings. Unless it is said below, a deep level stays put while those edges move, so its depth changes by that edge's shift.", "With r²SCAN, VASP also relaxed the states that are stable or nearly so in a larger supercell, of 96 atoms whose images lie 14.0 Å apart, and corrected them likewise. That changed their energies by −0.01 eV at +1 and +0.01 eV at 0. The results include those changes, while the structures and any other state's energy are the first cell's. Counting from the valence-band top, the first cell alone gave (+1/0) shallow, about 0.012 eV from the conduction-band bottom by a hydrogen-like model.", "The level (+1/0) is shallow: no deeper state of its electron was found by a search that began in PBEsol, and a hydrogen-like model with a calculated band mass of 0.13 free-electron masses binds it by roughly 0.012 eV. No negative state was found to be stable in the gap (though the crossing (+1/−1) lies only 0.25 eV inside the conduction band).", "At a charge of +1, it has 4 P at 2.51 Å, where In had 4 P at 2.53 Å.", "At a charge of −1 it or the atoms near it can rearrange, but the best such structure that was found misses being stable by 0.51 eV where it comes nearest: it has 4 P at 2.58 to 2.78 Å, where In had 4 P at 2.53 Å, and lies 0.6 Å off the site.", "These energies put the crystal 29 meV per atom above its competing phases of other formulas, which is within the functional's error, so it is taken as level with them, which narrows the chemical potentials' range or fixes them.", "With the Fermi level less than 0.80 eV above the valence-band top its energy is below zero, so it would form until it had pushed the Fermi level back.", "The remaining notes are on the crystal's structure and ground state.", "Another structure of this formula, one from Alexandria in space group I-42d, lies 17 meV per atom below the crystal."]}, "run_times": {"this_property": ["Our DFT code, r²SCAN single point (4 atoms, 96 k-points): 8 s on 4 vCPUs (Intel Xeon Platinum 8488C).", "Our DFT code, HSE06 single point with band energies (4 atoms, 245 k-points, bands at 1 k-point): 27 s on 16 vCPUs (AMD EPYC).", "Our DFT code, r²SCAN single point with band energies (4 atoms, 245 k-points, bands at 4 k-points): 6 s on 4 vCPUs (AMD EPYC).", "Our DFT code, r²SCAN DFPT Γ-point phonons, permittivity and Born charges with their ground state (4 atoms, 256 k-points, 864-point k-mesh for the density and further k-points of its own for the field's response): 58 s on 4 vCPUs (Intel Xeon 6975P-C).", "pydefect, finite-size charge corrections, 10 runs: 2 to 3 s each on 4 vCPUs (AMD EPYC), summing to 21 s.", "Its runs, timed or not, include those on the perfect crystal, and any on an element, but not those behind its hull of competing phases."]}}